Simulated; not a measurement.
{"formula": "VNiPt", "space_group": "Pmmn", "property": "orbital make-up of the electronic states", "method": {"name": "r²SCAN, with Löwdin's projections of the states", "program": "our DFT code", "known_error": "In our tests on 61 crystals, our DFT code and VASP agreed within 0.05 eV on a centre and 1 point on a share nine times in ten, but another choice of orbitals often changes a share by 10 to 60% of itself, and typically moves a centre by 0.1 eV, or by 0.3 for an early metal's d and 0.7 for a metal's p."}, "notes": ["Our DFT code projects the states on free atoms' orbitals, made orthogonal by Löwdin's method, and our own script averages over energy, so counts and shares are approximate.", "A shell's centre is the mean energy of the middle 80% of its filled states, over all its element's atoms, and its marks are the means around their 10% and 90% points. Its count includes its share of the bonds, so a formally empty shell has one too.", "Energies are from the Fermi level, and states are counted down to −12 eV, or −17 for V 3d. A shell may have gaps between its marks, so its centre is a mean and needn't be a level. Weight in a distant band can pull a mark far out, and the centre too.", "Densities of states are of both spins, and are converged to about 5%, except beside narrow peaks and in dips. Those at the Fermi level are averaged over about 0.1 eV, so beside a steep edge they take in its tail.", "The rest of the states lies in shells that aren't named, such as most elements' outer s, or in no orbital, as between the atoms. Most metals' empty p shells aren't projected on, so their neighbours' counts and shares take in part of that weight.", "These states are calculated without spin–orbit coupling, which would split Pt 5d."], "caution": "The crystal's structure or ground state is in some doubt; see the notes after the results.", "structure": {"origin_choice": 2, "cell": {"a": 2.661, "b": 3.615, "c": 8.046}, "sites": [["V", "2a", 0.25, 0.25, 0.2272], ["Ni", "2a", 0.25, 0.25, 0.9314], ["Pt", "2a", 0.25, 0.25, 0.6076]], "relaxed_in": "r²SCAN", "starting_structure": "a calculated one from the Open Quantum Materials Database"}, "values": {"filled_shells": {"V 3d": {"electrons_per_atom": 3.9, "centre_eV": -2.25, "lower_mark_eV": -5.1, "upper_mark_eV": -0.4}, "Ni 3d": {"electrons_per_atom": 8.8, "centre_eV": -2.12, "lower_mark_eV": -3.8, "upper_mark_eV": -0.8}, "Pt 5d": {"electrons_per_atom": 8.9, "centre_eV": -4.13, "lower_mark_eV": -6.3, "upper_mark_eV": -1.6}}, "states_at_the_fermi_level_per_eV_per_atom": 0.69, "mean_states_per_eV_per_atom_in_ranges_from_the_fermi_level": {"−1.5 to 0 eV": 1.28, "−0.3 to 0 eV": 0.74, "0 to 0.3 eV": 0.66, "0 to 1.5 eV": 1.07}, "shares_at_the_fermi_level_percent": {"V 3d": 53, "Ni 3d": 25, "Pt 5d": 13, "the rest": 9}, "states_at_the_fermi_level_per_eV_per_atom_of_its_element": {"V 3d": 1.09, "Ni 3d": 0.51, "Pt 5d": 0.28}}, "ground_state": {"method": "r²SCAN", "program": "our DFT code", "energy_above_hull_meV_per_atom": 63, "magnetic_order": "none"}, "notes_on_the_results": {"notes": ["Within 1.5 eV of the Fermi level the density of states, per eV and atom and averaged over about 0.1 eV, is highest (1.96) at +1.15 eV. Within 1.5 eV of the Fermi level it is lowest (0.64) at +0.20 eV.", "The remaining notes are on the crystal's structure and ground state.", "Another structure of this formula, one from OQMD in space group Imm2, lies 36 meV per atom below the crystal."]}, "run_times": {"this_property": ["Our DFT code, r²SCAN single point with density of states (6 atoms, 650 k-points, 3,600-point k-mesh for the density of states): 14 s on 16 vCPUs (AMD EPYC)."]}}